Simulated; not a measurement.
{"formula": "Sc4Al3", "space_group": "P6/mmm", "property": "relaxed structure and formation energy", "method": {"name": "r²SCAN", "program": "dft", "known_error": "On alloys and other crystals with few anions or none in our tests, it missed measured formation enthalpies by 0.05 eV per atom and volumes by 1.5% on average. Its competing phases and elements may have used any of our builds. Put on one zero, their energies agreed within 0.13 meV per atom in nine of ten, but about one magnetic run in fifty ended in another state."}, "notes": ["A learned potential took the relaxation's first steps, and DFT finished it. No distortion of lower symmetry was looked for, except any that an order of spins or orbitals brings, so the crystal may be unstable against one.", "The hull is built from a list of measured and predicted phases of these elements, in the same method. Most of those were relaxed by a learned potential and then loosely by DFT, which in a few left the potential's cell as it was.", "In our tests the cohesive energies of 22 transition metals missed by 0.4 eV per atom on average, and a compound carries its elements' errors in proportion.", "The states at the Fermi level are averaged over about 0.1 eV.", "A label such as Sc1 counts that element's sites, in the structure's order.", "The formation energy is relative to hcp Sc (ferromagnetic in r²SCAN, unlike the real metal; the moments lower that metal by about 40 meV per Sc atom) and fcc Al.", "Our list of phases has no other structure of this formula, so none was compared."], "caution": "Some of these results are doubtful; see the notes after them.", "structure": {"cell": {"a": 5.47, "c": 5.462}, "sites": [["Sc", "2c", "1/3", "2/3", 0], ["Sc", "2e", 0, 0, 0.2572], ["Al", "3g", 0.5, 0, 0.5]], "relaxed_in": "r²SCAN", "before_relaxation": {"source": "a calculated one from the Alexandria database", "space_group": "P6/mmm", "cell": {"a": 5.482, "c": 5.457}, "sites": [["Sc", "2c", "1/3", "2/3", 0], ["Sc", "2e", 0, 0, 0.2582], ["Al", "3g", 0.5, 0, 0.5]]}}, "values": {"formation_energy_eV_per_atom": -0.342, "energy_above_hull_meV_per_atom": 92, "cohesive_energy_eV_per_atom": 4.18, "band_gap_eV": 0.0, "states_at_fermi_level_per_eV_per_atom": 1.06, "unenhanced_sommerfeld_coefficient_mJ_per_K2_per_mol_of_atoms": 2.49, "density_g_per_cm3": 3.06, "volume_Å3_per_atom": 20.22, "magnetic_order": "ferromagnetic", "kind_of_order_is_decided_in_this_method": false, "net_moment_μB_per_formula_unit": 0.68, "dimensions_of_bonding": 3, "is_polar": false, "nearest_neighbours_Å": {"Sc–Sc": 2.65, "Al–Al": 2.74, "Sc–Al": 3.04}, "neighbours": {"Sc1": "6 Al at 3.15 Å and 9 Sc (3 at 3.16 and 6 at 3.46 Å)", "Sc2": "8 Sc (1 at 2.65, 1 at 2.81 and 6 at 3.46 Å) and 6 Al at 3.04 Å", "Al": "4 Al at 2.74 Å and 8 Sc (4 at 3.04 and 4 at 3.15 Å) [icosahedron]"}, "lowest_mixture_of_other_formulas": [{"formula": "ScAl", "space_group": "Pbam", "share_of_atoms": 0.571, "formation_energy_eV_per_atom": -0.479, "structure_is_from": "OQMD"}, {"formula": "Sc2Al", "space_group": "P6_3/mmc", "share_of_atoms": 0.429, "formation_energy_eV_per_atom": -0.376, "structure_is_from": "the Materials Project"}], "energy_above_that_mixture_meV_per_atom": 92}, "notes_on_the_results": {"notes": ["The magnetic order is undecided, since the lowest states are too close to rank with confidence. DFT often gives a metal weak moments that the real one lacks, so this one's may not be real."]}, "run_times": {"relaxation_and_ground_state": ["The learned potential PET-MAD, first guess at the structure, which DFT may not use (7 atoms): 11 s on 4 vCPUs (AMD EPYC).", "r²SCAN single point, 11 runs: from 6 s (7 atoms, 7×7×7 k-mesh, light settings) to 67 s (7 atoms, 7×7×7 k-mesh, spin-polarised, light settings) on 4 vCPUs (Intel Xeon), summing to 4.5 min.", "r²SCAN relaxation (7 atoms, 7×7×7 k-mesh, spin-polarised, 6 steps): 7 s on 16 vCPUs (AMD EPYC).", "r²SCAN single point with band energies (7 atoms, 9×9×9 k-mesh, bands at 133 k-points, spin-polarised): 11 s on 16 vCPUs (Intel Xeon).", "Together these used 23 vCPU-minutes."]}}